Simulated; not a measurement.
{"formula": "TlCuSe", "space_group": "P4/nmm", "property": "spin–orbit splittings at the band edges", "method": {"name": "r²SCAN with spin–orbit coupling", "program": "dft", "known_error": "In our tests on 11 semiconductors with no atom heavier than tellurium, r²SCAN's split-off energies were typically 5% under the measured ones (in Carrier and Wei, arXiv:cond-mat/0403409), while its gaps are usually too narrow, and its spin splittings have had only one test against measurement (Sakano et al., arXiv:1205.3005)."}, "notes": ["The bands, and so the gap, were made self-consistent with spin–orbit coupling, with no atom moved.", "The remaining notes are on the crystal's structure and ground state.", "r²SCAN+rVV10 puts Cu's and Ag's filled d levels too high, so such a compound's gap is typically 0.6 to 1.1 eV too narrow, and can close."], "caution": "The crystal's structure or ground state is in some doubt; see the notes after the results.", "structure": {"origin_choice": 2, "cell": {"a": 4.008, "c": 8.336}, "sites": [["Tl", "2c", 0.25, 0.25, 0.3475], ["Cu", "2a", 0.75, 0.25, 0], ["Se", "2c", 0.25, 0.25, 0.8201]], "relaxed_in": "r²SCAN+rVV10", "starting_structure": "a calculated one from the Open Quantum Materials Database"}, "values": {"r²SCAN_gap_without_the_coupling_eV": 0.1, "r²SCAN_gap_with_the_coupling_eV": 0.0}, "measured": ["Measured on TlCuSe (P4/nmm): band gap 0.56 eV (polycrystal, doped, Arrhenius fit of Hall carrier density)."], "ground_state": {"method": "r²SCAN+rVV10", "program": "dft", "energy_above_hull_meV_per_atom": 26, "magnetic_order": "none"}, "notes_on_the_results": {"notes": ["With the coupling any gap is under 0.05 eV in this functional, so there are no band edges to tell of.", "HSE06 with the coupling keeps a gap, of 0.27 eV.", "The remaining notes are on the crystal's structure and ground state.", "Another structure of this formula, one built by analogy with a form of TlAgSe, in space group Pnma, lies 11 meV per atom below the crystal."]}, "run_times": {"this_property": ["r²SCAN single point, 2 runs (6 atoms): 7 s (64 k-points) and 8 s (294 k-points) on 4 vCPUs (AMD EPYC).", "r²SCAN single point with band energies, 3 runs (6 atoms, 192 k-points): from 10 s (bands at 46 k-points) to 13 s (bands at 95 k-points) on 4 vCPUs (AMD EPYC), summing to 34 s.", "r²SCAN+SOC single point with band energies (6 atoms, 100 k-points, with a search for the band edges over many further k-points): 12 s on 16 vCPUs (AMD EPYC).", "Together these used 6.5 vCPU-minutes."]}}